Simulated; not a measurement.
{"formula": "Bi2Ge2S5", "space_group": "P-3m1", "property": "dielectric response", "method": {"name": "r²SCAN perturbation theory for the field, and r²SCAN+rVV10 finite displacements for the vibrations, at 0 K", "program": "dft", "known_error": "In our tests of r²SCAN on salts of Pb or Bi, without spin–orbit coupling, the electronic permittivity was typically 26% too low where it was over 10 (6 crystals)."}, "notes": ["The indices and the reflectance, at normal incidence, hold well below the gap and above the vibrations, and the polarisability is by Clausius and Mossotti's relation. A single permittivity is a mean over directions, and the single index and the reflectance follow from the mean electronic permittivity. The principal indices are listed lowest first, and the birefringence is their spread.", "Tensors have x along a and y in the plane of a and b, and a Born tensor is that of the atom at its site's listed position, with a row for each direction of the field. An element's sites are numbered in the structure's order.", "The listed frequencies are harmonic, at Γ and transverse, with each degenerate set given once, and a negative one is imaginary. Stability away from Γ wasn't calculated.", "The remaining notes are on the crystal's structure and ground state.", "The ground state's two gaps alone don't show whether spin–orbit coupling has inverted the bands.", "Without spin–orbit coupling, the gap in r²SCAN+rVV10 of a compound of Pb, Bi or Po can be far wider than the real one, as it is in PbTe and Bi₂Te₃.", "With spin–orbit coupling a gap in r²SCAN+rVV10 is usually too narrow, unless the bands are inverted, so it needn't be nearer the real one than the gap without."], "caution": "Some of these results are doubtful; see the notes after them.", "values": {"static_permittivity": null, "electronic_permittivity": 16.6, "ionic_permittivity": null, "refractive_index": 4.07, "principal_refractive_indices": [3.373, 4.383, 4.383], "birefringence": 1.011, "reflectance_below_the_gap": 0.367, "electronic_polarisability_Å3_per_formula_unit": 41.8, "static_permittivity_tensor": null, "electronic_permittivity_tensor": [[19.2, 0, 0], [0, 19.2, 0], [0, 0, 11.4]], "born_charges_e": [{"site": "Bi", "mean": 5.34, "tensor": [[6.42, 0, 0], [0, 6.42, 0], [0, 0, 3.16]]}, {"site": "Ge", "mean": 4.82, "tensor": [[5.98, 0, 0], [0, 5.98, 0], [0, 0, 2.48]]}, {"site": "S1", "mean": -4.62, "tensor": [[-5.74, 0, 0], [0, -5.74, 0], [0, 0, -2.38]]}, {"site": "S2", "mean": -3.4, "tensor": [[-4.38, 0, 0], [0, -4.38, 0], [0, 0, -1.43]]}, {"site": "S3", "mean": -4.45, "tensor": [[-5.16, 0, 0], [0, -5.16, 0], [0, 0, -3.02]]}], "infrared_active_frequencies_cm-1": [-97, 61, 102, 188, 196, 219, 249, 273], "permittivity_that_each_adds": null, "other_optical_frequencies_cm-1": [28, 52, 63, 147, 160, 218, 261, 281], "highest_polar_longitudinal_frequency_cm-1": 276}, "structure": {"cell": {"a": 3.925, "c": 15.657}, "sites": [["Bi", "2c", 0, 0, 0.3154], ["Ge", "2d", "1/3", "2/3", 0.0971], ["S", "1a", 0, 0, 0], ["S", "2d", "1/3", "2/3", 0.4099], ["S", "2d", "1/3", "2/3", 0.8074]], "relaxed_in": "r²SCAN+rVV10", "starting_structure": "a calculated one, made by putting other elements into a structure from the Materials Project or the Crystallography Open Database and relaxing it with the learned potential PET-OMat"}, "ground_state": {"method": "r²SCAN+rVV10", "program": "dft", "energy_above_hull_meV_per_atom": 85, "magnetic_order": "none"}, "notes_on_the_results": {"notes": ["The least direct gap is only 0.79 eV in r²SCAN+rVV10, whose gaps are usually too narrow, and spin–orbit coupling is left out, so the electronic permittivity and the figures that follow from it may be far off.", "The static permittivity is too unsure to count as a result. A vibration at Γ is imaginary, at 97i cm⁻¹, so in r²SCAN+rVV10 the crystal would distort, unless zero-point motion or heat holds it. The ions' response holds only at a minimum. Moving the atoms along the vibration at 97i cm⁻¹ would lower the space group to Cm or C2, or further, depending on how its components are combined. From the electrons and the real vibrations alone, the static permittivity would be 55.8 in the plane of a and b and 18.4 along c, with a mean of 43.4. That leaves out a polar vibration that came out imaginary or at zero, so a real crystal's value may be far higher for a field along that vibration's dipole.", "The lowest optical vibration's kinetic energy is 52% S and 48% Ge, and the highest one's 86% S and 14% Bi.", "By site, the lowest vibration's kinetic energy is 48% Ge, 25% S3 and 20% S1.", "Spin–orbit coupling may invert the bands, and these values, which leave it out, could then be far off.", "The structure's symmetry forbids piezoelectricity."]}, "run_times": {"this_property": ["r²SCAN+rVV10 finite-difference Γ-point phonons with their ground state (9 atoms, 225 k-points): 2.7 min on 4 vCPUs (Intel Xeon 6975P-C).", "r²SCAN DFPT permittivity and Born charges with their ground state (9 atoms, 225 k-points, 1,152-point k-mesh for the density and further k-points of its own for the field's response): 44 s on 16 vCPUs (AMD EPYC).", "Together these used 22 vCPU-minutes."]}}